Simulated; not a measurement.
{"material": "P6/mmm NbAu₂(11-20) on Pm-3m YPd₃(100)", "family": "joints between two conductors", "design": {"substrate": "YPd3", "film": "NbAu2", "fit": 1}, "method": "One abrupt interface between two stoichiometric slabs in vacuum, at 0 K, with the film strained to the substrate. Indices are on the axes of each space group's standard setting. Each crystal was relaxed beforehand in r²SCAN+rVV10 in VASP. The learned potential PET-MAD ranked its faces and endings, and with D3 chose the arrangement, and but for magnetic metals and some other magnets set the film's thinning and inner displacements and each slab's far face, which DFT holds as they are. r²SCAN+rVV10 in our DFT code (PAW, 480 eV, dipole correction) relaxed up to 6 Å on each side of the interface, and the same atoms of each slab alone, for up to three pairs of endings. The values are those of the pair with the highest work of separation less the cost of its two cuts, which is the potential's less what the bare slabs gain in DFT.", "check_against_measurements": {"summary": "The works were compared with published values for 30 pairs. The 6 pairs of solid elements, whose values rest on estimated surface energies, were 0.27 J/m² off (root mean square), but the 24 of a metal on a carbide, nitride or boride, mostly measured as liquid drops and then raised by 28% (the median by which the solid metals' calculated surface energies exceed their liquids' measured surface tensions), were 1.3 J/m² too high on average, and their differences hardly beat predicting none (1.15 against 1.26 J/m²). The work functions of 41 faces, nearly all of elements, were 0.31 eV off, and 0.11 eV too low on average. Works between other compounds, and the distance, are unchecked. About a fifth of the library was added after this comparison: most of its magnets, ordered alloys and semimetals, every crystal of over 24 atoms, and those with Pr, Nd or a noble gas.", "properties": {"work of separation": {"bar": "missed, with an error in a change of 1.18 J/m², against a bar of 0.45 and 1.44 for predicting no change", "least_change_taken_as_resolved": "1.45 J/m²"}, "contact potential": {"bar": "missed, with an error in a change of 0.41 eV, against a bar of 0.30 and 0.82 for predicting no change", "least_change_taken_as_resolved": "0.45 eV"}}}, "warnings": ["Nothing tests how far the two crystals would react in time, or whether this interface could be grown. Other faces, endings or oxygen contents can give very different values."], "substrate": {"formula": "YPd3", "space_group": "Pm-3m", "lattice_lengths_A": [4.083, 4.083, 4.083], "face": "(100)", "cells_in_the_ending": 1, "outer_planes_before_relaxing": "Pd₂, YPd at 2.0 Å", "on_the_relaxed_bare_face": "each element's outermost atom lies at a depth of 0.0 Å for Pd and 1.9 Å for Y", "bare_work_function_eV": 4.83}, "film": {"formula": "NbAu2", "space_group": "P6/mmm", "lattice_lengths_A": [4.65, 4.65, 2.733], "face": "(11-20)", "cells_in_the_ending": 1, "outer_planes_before_relaxing": "NbAu₂, NbAu₂ at 2.3 Å", "on_the_relaxed_bare_face": "each element's outermost atom lies at a depth of 0.0 Å for Au and 0.3 Å for Nb", "note": "The lattice lengths are the unstrained crystal's, and the bare levels the strained film's.", "bare_work_function_eV": 5.1}, "fit": "3 cells of NbAu₂(11-20) on 4 of YPd₃(100), with [0001] along [010], in 66.7 Å² and 93 atoms; the film is strained by +1.4% and −0.4% in the plane and −0.3% along its normal", "values": {"work_of_separation_J_per_m2": 3.42, "shortest_distance_across_A": 2.55, "contact_potential_eV": 0.28}, "standard_errors": {}, "definitions": {"work_of_separation_J_per_m2": "The energy to part the interface into two relaxed slabs, with the film still strained.", "shortest_distance_across_A": "The shortest distance between an atom of the substrate and one of the film.", "contact_potential_eV": "The film's work function less the substrate's, on the bare faces that join."}, "search": ["the learned potential PET-MAD, with D3's dispersion, relaxed 32 placings of 2 pairs of endings, and has a work of separation of 3.66 J/m² for this one", "YPd₃ ends, before relaxing and in one cell of its face, in Pd₂, YPd at 2.0 Å", "NbAu₂ ends, before relaxing and in one cell of its face, in NbAu₂, NbAu₂ at 2.3 Å"], "other_endings": ["in the same DFT with YPd₃ ending in YPd, Pd₂ at 2.0 Å, which ranks 0.21 J/m² behind: contact potential +1.44 eV and work of separation 3.17 J/m², with a bare work function of 3.66 eV for YPd₃ and Nb–Pd nearest across (its joined cell's furthest atom, of Au, moved 0.26 Å)"], "bonding": "shortest distance across 2.55 Å (Nb–Pd, the film's atom first); contacts within 1.17 times their covalent radii and 0.7 Å of both atoms' shortest: Nb–Pd 15.0 per nm² at 2.55–3.41 Å, Au–Pd 24.0 per nm² at 2.58–3.19 Å", "structure": {"cell_A": [[8.166, 0.0, 0.0], [0.0, 8.166, 0.0], [0.0, 0.0, 35.84]], "symbols": "Y Pd Pd Pd Y Pd Pd Pd Y Pd Pd Pd Y Pd Pd Pd Y Pd Pd Pd Y Pd Pd Pd Y Pd Pd Pd Y Pd Pd Pd Y Pd Pd Pd Y Pd Pd Pd Y Pd Pd Pd Y Pd Pd Pd Nb Au Au Nb Au Au Nb Au Au Nb Au Au Nb Au Au Nb Au Au Nb Au Au Nb Au Au Nb Au Au Nb Au Au Nb Au Au Nb Au Au Nb Au Au Nb Au Au Nb Au Au", "substrate_atoms": 48, "positions_from_the_learned_potential_A": [[0.0, 0.0, 6.97], [2.04, 2.04, 7.21], [8.17, 2.04, 9.06], [2.04, 0.0, 9.06], [8.16, 8.17, 11.13], [2.04, 2.04, 11.12], [0.01, 2.03, 13.15], [2.04, 0.0, 13.15], [8.15, 0.02, 15.28], [2.04, 2.01, 15.11], [7.75, 2.12, 17.32], [2.04, 0.15, 17.24], [0.0, 4.09, 6.97], [2.04, 6.12, 7.21], [8.17, 6.13, 9.06], [2.04, 4.08, 9.06], [8.16, 4.08, 11.13], [2.04, 6.13, 11.12], [0.01, 6.13, 13.13], [2.04, 4.07, 13.16], [8.12, 4.07, 15.23], [2.04, 6.13, 15.06], [0.45, 6.07, 17.35], [2.04, 3.83, 17.08], [4.08, 0.0, 6.97], [6.12, 2.04, 7.21], [4.08, 2.04, 9.06], [6.12, 0.0, 9.06], [4.08, 8.17, 11.13], [6.12, 2.04, 11.12], [4.07, 2.04, 13.15], [6.12, 0.02, 13.13], [4.1, 0.02, 15.27], [6.12, 2.03, 15.09], [4.5, 2.11, 17.32], [6.13, 7.53, 17.35], [4.08, 4.09, 6.97], [6.12, 6.12, 7.21], [4.08, 6.13, 9.06], [6.12, 4.08, 9.06], [4.08, 4.08, 11.13], [6.12, 6.13, 11.12], [4.07, 6.13, 13.13], [6.12, 4.07, 13.12], [4.13, 4.06, 15.23], [6.12, 6.15, 14.99], [3.63, 6.08, 17.35], [6.13, 4.75, 17.3], [7.5, 6.4, 28.56], [6.14, 0.86, 28.87], [6.13, 3.77, 28.87], [7.49, 2.31, 26.53], [6.13, 5.03, 26.41], [6.14, 7.76, 26.42], [7.49, 6.39, 24.13], [6.13, 0.96, 24.13], [6.13, 3.66, 24.13], [7.5, 2.3, 21.83], [6.13, 5.06, 21.88], [6.13, 7.76, 21.86], [7.46, 6.4, 19.64], [6.14, 0.91, 19.49], [6.14, 3.6, 19.62], [4.77, 6.4, 28.56], [3.41, 0.86, 28.87], [3.41, 3.77, 28.87], [4.77, 2.31, 26.53], [3.41, 5.03, 26.41], [3.41, 7.76, 26.42], [4.77, 6.39, 24.13], [3.41, 0.96, 24.13], [3.41, 3.66, 24.13], [4.77, 2.3, 21.82], [3.41, 5.01, 21.82], [3.41, 7.73, 21.85], [4.81, 6.39, 19.63], [3.42, 0.91, 19.5], [3.44, 3.75, 19.4], [2.05, 6.4, 28.56], [0.69, 0.86, 28.87], [0.69, 3.77, 28.87], [2.05, 2.31, 26.53], [0.69, 5.03, 26.41], [0.69, 7.76, 26.42], [2.05, 6.39, 24.13], [0.69, 0.96, 24.13], [0.69, 3.66, 24.13], [2.05, 2.32, 21.77], [0.69, 5.01, 21.82], [0.69, 7.72, 21.85], [2.05, 6.42, 19.56], [0.69, 0.91, 19.51], [0.66, 3.75, 19.41]], "relaxed_positions_A": [[0.0, 0.0, 6.97], [2.04, 2.04, 7.21], [8.17, 2.04, 9.06], [2.04, 0.0, 9.06], [8.16, 8.17, 11.13], [2.04, 2.04, 11.12], [0.02, 2.04, 13.15], [2.04, 0.01, 13.17], [8.15, 0.04, 15.25], [2.04, 2.02, 15.17], [7.7, 2.12, 17.33], [2.04, 0.07, 17.24], [0.0, 4.09, 6.97], [2.04, 6.12, 7.21], [8.17, 6.13, 9.06], [2.04, 4.08, 9.06], [8.16, 4.08, 11.13], [2.04, 6.13, 11.12], [0.01, 6.13, 13.14], [2.04, 4.08, 13.16], [8.12, 4.06, 15.21], [2.04, 6.13, 15.08], [0.34, 6.09, 17.3], [2.04, 3.92, 17.07], [4.08, 0.0, 6.97], [6.12, 2.04, 7.21], [4.08, 2.04, 9.06], [6.12, 0.0, 9.06], [4.08, 8.17, 11.13], [6.12, 2.04, 11.12], [4.06, 2.04, 13.15], [6.12, 0.02, 13.13], [4.1, 0.04, 15.25], [6.12, 2.03, 15.08], [4.56, 2.12, 17.33], [6.12, 7.65, 17.35], [4.08, 4.09, 6.97], [6.12, 6.12, 7.21], [4.08, 6.13, 9.06], [6.12, 4.08, 9.06], [4.08, 4.08, 11.13], [6.12, 6.13, 11.12], [4.07, 6.13, 13.14], [6.12, 4.08, 13.12], [4.13, 4.06, 15.21], [6.12, 6.16, 15.03], [3.73, 6.09, 17.3], [6.12, 4.72, 17.32], [7.5, 6.37, 28.54], [6.14, 0.83, 28.85], [6.13, 3.74, 28.84], [7.49, 2.28, 26.51], [6.13, 5.0, 26.39], [6.13, 7.73, 26.39], [7.49, 6.37, 24.11], [6.13, 0.93, 24.11], [6.13, 3.64, 24.11], [7.5, 2.28, 21.83], [6.13, 5.04, 21.87], [6.13, 7.72, 21.86], [7.43, 6.37, 19.59], [6.13, 0.91, 19.56], [6.13, 3.59, 19.64], [4.77, 6.37, 28.54], [3.41, 0.83, 28.85], [3.41, 3.74, 28.84], [4.77, 2.28, 26.51], [3.41, 5.0, 26.39], [3.41, 7.73, 26.39], [4.77, 6.37, 24.11], [3.41, 0.93, 24.11], [3.41, 3.64, 24.11], [4.76, 2.28, 21.83], [3.41, 4.99, 21.79], [3.4, 7.71, 21.81], [4.84, 6.37, 19.58], [3.41, 0.87, 19.46], [3.43, 3.72, 19.39], [2.05, 6.37, 28.54], [0.69, 0.83, 28.85], [0.69, 3.74, 28.84], [2.05, 2.28, 26.51], [0.68, 5.0, 26.39], [0.69, 7.73, 26.39], [2.05, 6.37, 24.11], [0.69, 0.93, 24.11], [0.69, 3.64, 24.11], [2.05, 2.28, 21.65], [0.69, 4.99, 21.79], [0.69, 7.71, 21.81], [2.04, 6.39, 19.43], [0.68, 0.88, 19.47], [0.66, 3.72, 19.4]], "largest_force_eV_per_A": 0.045}, "run_times": ["structure search with the learned potential PET-MAD and D3 (93 atoms): 139 s on 16 vCPUs (AMD EPYC).", "r²SCAN+rVV10 relaxation of a slab in our DFT code, 5 runs (45 to 93 atoms): 41 to 284 s each on 16 vCPUs (AMD EPYC, Intel Xeon).", "r²SCAN+rVV10 single point of a slab in our DFT code, 5 runs (45 to 93 atoms): 27 to 210 s each on 16 vCPUs (AMD EPYC)."]}